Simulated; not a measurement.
{"formula": "CaCuO2", "space_group": "P4/mmm", "property": "a calculation that gave no result", "of": {"calculation": "a search for hops in a learned potential", "settings": {"ion": "O", "by": "interstitial"}}, "method": {"name": "a search for hops in a learned potential, for the crystal as relaxed in r²SCAN", "program": "UPET 0.3.1, and the DFT code"}, "notes": ["The remaining notes are on the crystal's structure and ground state.", "A non-collinear magnetic order, of which none was calculated, may be lower.", "r²SCAN can choose the wrong magnetic order, or give one to a crystal that really has none."], "caution": "The crystal's structure or ground state is in some doubt; see the notes after the results.", "structure": {"cell": {"a": 3.837, "c": 3.162}, "sites": [["Ca", "1a", 0, 0, 0], ["Cu", "1d", 0.5, 0.5, 0.5], ["O", "2e", 0, 0.5, 0.5]], "relaxed_in": "r²SCAN", "starting_structure": "a calculated one from the Materials Project"}, "ground_state": {"method": "r²SCAN", "program": "dft", "energy_above_hull_meV_per_atom": 8, "magnetic_order": "antiferromagnetic"}, "notes_on_the_results": {"notes": ["No barrier is given for interstitial O, since the search in the learned potential failed to reach the saddle of a hop that may decide the barrier. So DFT had no sound path to calculate. The search ran in the learned potential PET-OMat, in a supercell of 64 atoms that repeats every 9.9 Å, with the crystal's lattice held. The interstitial and its saddles were then relaxed again in a cell of 256 atoms (15.3 Å), whose energies are given. The potential has no notion of charge. The interstitial can rest in several forms. Form A is at (0.50, 0.50, 0.00), with 2 Cu at 1.85 Å and 4 Ca at 2.51 Å. Form B, which is 0.59 eV higher, is at (0.06, 0.50, 0.28), with 1 Cu at 1.88 Å and 1 O at 1.47 Å. Energies are counted from the interstitial's lowest form. The interstitial's lowest hops are one from form A to form B, of 2.48 Å along ⟨101⟩, with its saddle at 0.85 eV (1.03 in the smaller cell); one from form A to form A, in which 2 atoms move together, by 2.49 and 2.48 Å, at 0.93 eV (1.18 in the smaller cell); one from form B to form B, of 2.47 Å in the bc plane, at 1.10 eV; one from form A to form A, in which 2 atoms move together, by 2.48 and 2.48 Å, at 1.34 eV in the smaller cell. A saddle that is given only for the smaller cell couldn't be followed into the larger. Of 19 candidate hops, 4 were followed to a saddle. As the potential relaxes them, without DFT, the hops that it followed to a saddle cross the crystal in the ab plane at 0.85 eV, which fails a check and may be far off. That figure doesn't count as a value. As the potential relaxes it, a form of the interstitial has equivalent places 0.4 Å apart, which the search counts as one. No saddle was sought for the step between them, so if the path needs that step, the barrier may be higher. Halfway along, and roughly relaxed by the potential in the smaller cell, one hop whose saddle wasn't reached lies at 0.15 eV (though its saddle is probably over 0.61). The search broke down there, so that is no result. Its band had its highest image at 25.65 eV when given up, which is no result either. Every barrier, place, length and energy here, but the perfect crystal's, comes from structures that the learned potential relaxed and DFT didn't. Fixed settings of the search for hops, unless a run says otherwise: BFGS relaxes the defect's forms to 0.015 eV/Å or for 150 steps, whichever comes first. Each hop is first relaxed halfway along, in up to 5 of the roomiest ways past the atoms in between. Only hops that may bear on a barrier, and a few more, get a band, by one of those ways. Another way gets one only if its middle lies below that band's top, so a lower way can be missed. A band starts with 5 to 9 images between its ends, and has springs of 1 eV/Å² and the improved tangent. FIRE moves it to 0.3 eV/Å or for 25 steps, and then, with its top image climbing and looser limits for the others, to 0.04 eV/Å or for 80 steps. A band that passes a resting place is split there. A top image that hasn't settled is then moved on its own, by BFGS. A hop is given up if its ends relax to other places, if over 0.12 eV/Å is left on its top image, or if an atom jumps over 2.2 Å between images. In a larger cell BFGS relaxes each form and saddle to 0.01 eV/Å or for 110 steps, with a saddle kept from moving along its band. Any band still running 120 minutes into the search is stopped, and so is any relaxation at 180 minutes. Within one search, any second potential only recalculates the energies, with no atom moved, and its figures aren't given here.", "The remaining notes are on the crystal's structure and ground state.", "Learned potentials relaxed some other structures of this formula and put them higher, and DFT didn't calculate them, so one may still be lower.", "Without a U, the gap in r²SCAN of a compound with moments on an open d shell can be several times too narrow."]}, "run_times": {"this_calculation": ["The learned potential PET-OMat, relaxations and nudged elastic bands for an interstitial's hops, then single points of the smaller cell in MACE-MPA-0 (65 atoms, at least 4 paths, minima and saddles relaxed again with 257 atoms): 36 min on 16 vCPUs (AMD EPYC)."]}}